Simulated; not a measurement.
{"formula": "Li7NbO6", "space_group": "R3", "property": "point defect", "of": {"defect": "interstitial Nb"}, "method": {"name": "r²SCAN supercell at one k-point, searched from several starting structures in PBEsol, corrected for its size, and set against HSE06's band edges", "program": "VASP 6.6.1, with our DFT code for the band edges and the permittivity, and pydefect 0.10.1 for the correction"}, "notes": ["Charges from +3 to −1 were calculated, in a supercell of 84 atoms whose images lie 9.7 Å apart. There, at one mean-value k-point, away from Γ, VASP relaxed ten defect structures with PBEsol, and then, with r²SCAN, the best at each charge that the defect held. A relaxation stops, often at its first step in the second functional, once it is predicted to gain under 4 meV more in the first or 8 meV in the second, and that gain is counted. One that runs out of steps may have up to 50 meV left. The size correction (after Kumagai and Oba) uses a static permittivity of 12.5 to 15.8 by axis.", "Each charge's spin was chosen at a k-point that splits degenerate levels, and in PBEsol unless another came close there, so a higher one may be the true one. Only its likeliest places were calculated, so a lower one may have been missed. Only the nearest neighbours are listed, so longer bonds may be left out.", "The remaining notes are on the crystal's structure and ground state.", "In a wide-gap oxide of Ti, V, Nb, Ta, Mo or W, the gap in r²SCAN is typically 0 to 15% below the measured edge of absorption, by our tests."], "caution": "Some of these results are doubtful; see the notes after them.", "values": {"stable_charges": null, "transition_levels": null, "formation_energy_with_fermi_level_at_valence_band_top_eV": null, "formation_energy_with_fermi_level_in_mid_gap_eV": null}, "structure": {"cell": {"a": 5.516, "c": 14.576}, "sites": [["Li", "3a", 0, 0, 0], ["Li", "9b", 0.0065, 0.3886, 0.4619], ["Li", "9b", 0.0151, 0.7278, 0.5645], ["Nb", "3a", 0, 0, 0.3477], ["O", "9b", 0.0486, 0.6771, 0.095], ["O", "9b", 0.0549, 0.3531, 0.932]], "relaxed_in": "r²SCAN", "starting_structure": "a calculated one from the Materials Project"}, "ground_state": {"method": "r²SCAN", "program": "our DFT code", "energy_above_hull_meV_per_atom": 39, "magnetic_order": "none"}, "notes_on_the_results": {"notes": ["The band edges are HSE06's, by our DFT code, 5.4 eV apart. Aligned by the mean electrostatic potential, HSE06's valence-band top lies 0.77 eV below r²SCAN's, and its conduction-band bottom 0.41 eV above r²SCAN's, whose gap is 4.19 eV with the supercell's settings. Unless it is said below, a deep level stays put while those edges move, so its depth changes by that edge's shift.", "The defect's levels aren't settled, since at a charge of +3, +2 and +1 the whole cell rearranged. Started from the same rearrangement, the perfect supercell falls by 0.12 eV in PBEsol, so at the search's rough settings the crystal itself isn't stable.", "The study goes on without counting those runs of the defect, so none of the numbers below is settled. That leaves no calculated state at a charge of +3 and +2, though one there may be stable. It may lie far lower, so any formation energy below may be far too high, and any charge beyond those that were calculated is a guess. As the Fermi level rises through the gap, the defect's charge goes from +1 to 0, then −1. (+1/0) lies 4.01 eV above the valence-band top and 1.35 eV below the conduction-band bottom. (0/−1) lies 4.48 eV above the valence-band top and 0.88 eV below the conduction-band bottom.", "At a charge of +1, it has 6 O at 2.10 to 2.33 Å and 1 Li at 2.52 Å. At a charge of 0, with one unpaired electron and 60% of the atoms' spin on one Nb, it has 6 O at 2.20 to 2.39 Å and 4 Li at 2.54 to 2.64 Å. At a charge of −1, it has 6 O at 2.28 to 2.37 Å and 6 Li at 2.57 to 2.65 Å.", "Formation energy, not settled: 2.21 eV with the Fermi level in mid-gap (−0.47 eV at the valence-band top and 2.65 eV at the conduction-band bottom), under the conditions of growth that favour the defect most, with a chemical potential, counted from the element at 0 K, of −0.30 eV for Nb, in equilibrium with solid Li₂O from the Materials Project, solid Li₈Nb₂O₉ from the Materials Project and solid LiNbO₂ from the Materials Project. Under the conditions that favour it least, it costs 9.18 eV more. Where the energy is below zero, the defect would form until it had moved the Fermi level. These energies put the crystal 39 meV per atom above its competing phases of other formulas, so it is taken as level with them, which narrows the chemical potentials' range or fixes them.", "At a charge of 0 the defect can capture a hole from the valence-band top, which frees 4.01 eV. Its luminescence isn't settled, since its levels aren't, so these numbers are only for information. The atoms then move, by 4.7 amu^½ Å in mass-weighted distance, and give 0.86 eV to phonons, so the emission peaks at 3.15 eV. Of that relaxation, 0.46 eV is the correction for the cell's size, mostly for the ions' polarisation beyond it. The motion and its forces are only those within the cell. By the forces that set off that motion, the phonons' mean energy is 68 meV, and so the Huang–Rhys factor is 13. That makes the band 0.57 eV wide at half its height in the cold, and 0.61 eV at 300 K. The two states' parabolas cross 2.9 eV up, which is the classical barrier to capture without light. Any error in HSE06's gap passes into these energies.", "At a charge of +3, +2, +1 and −1 at least one starting structure didn't settle, or rearranged the whole cell, and is left out. Where Nb has a partly filled d or f shell, its levels are less sure, since r²SCAN misplaces such a shell.", "These further numbers aren't settled. States at a charge of +3, +2 and +1 aren't counted, since the whole cell rearranged. If they are counted, then by r²SCAN's own states, at +3, +2, +1, 0 and −1, (+3/+2) lies 2.19 eV below the conduction-band bottom, (+2/+1) lies 1.57 eV below the conduction-band bottom and (+1/−1) lies 0.77 eV below the conduction-band bottom. A rearranged cell's energy may include the 0.12 eV that the perfect supercell gains too. The formation energy in mid-gap is then −0.09 eV, under the conditions of growth that favour the defect most."], "on_the_method": {"known_error": "This sort of defect wasn't checked systematically, but donors' levels deeper than 0.1 eV were 0.4 eV from measured ones on average, and anion vacancies' 0.6 eV; formation energies were 0.5 eV off for Schottky and Frenkel pairs, nearly all in halides, and a like calculation of neutral oxygen vacancies was 0.8 eV off."}}, "run_times": {"this_property": ["Our DFT code, r²SCAN single point (14 atoms, 4×4×4 k-mesh): 5 s on 4 vCPUs (Intel Xeon Platinum 8124M).", "Our DFT code, HSE06 single point with band energies (14 atoms, 50 k-points, bands at 4 k-points): 50 s on 16 vCPUs (Intel Xeon).", "Our DFT code, r²SCAN single point with band energies (14 atoms, 196 k-points, bands at 4 k-points): 6 s on 4 vCPUs (AMD EPYC 9R45).", "Our DFT code, r²SCAN DFPT Γ-point phonons, permittivity and Born charges with their ground state (14 atoms, 4×4×4 k-mesh, further k-points of its own for the field's response): 20 s on 16 vCPUs (AMD EPYC).", "pydefect, finite-size charge corrections, 17 runs: 2 to 4 s each on 4 vCPUs, summing to 42 s.", "Its runs, timed or not, include those on the perfect crystal, and any on an element, but not those behind its hull of competing phases."]}}